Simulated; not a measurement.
{"formula": "SnS2", "space_group": "P-3m1", "property": "the gap and the moments in a hybrid functional", "method": {"name": "a hybrid functional, starting from the crystal as relaxed in r²SCAN+rVV10", "program": "dft", "settings": {"hybrid": "r2SCANh"}, "run_in": "r²SCANh", "as_run": ["The DFT code calculated the crystal as relaxed in r²SCAN+rVV10, with no atom moved, in r²SCANh, which has 10% exact exchange at every range, with the rest of exchange and correlation from r²SCAN."], "in_general": "Bands and any moments are made self-consistent in the hybrid from the ground state's magnetic order, with atoms held and without spin–orbit coupling. The less a crystal screens, the more exact exchange it needs. In our tests against 125 nonmagnetic solids' measured gaps, HSE06 was mostly nearer where PBE0 gave under 5 eV, which averaged 0.5 too wide. PBE0 was nearer above. Beyond 6.5 eV both fell short. The DFT code gives the levels and the moments, and our own scripts find the band edges among them."}, "notes": ["The DFT code calculated the crystal as relaxed in r²SCAN+rVV10, with no atom moved, in r²SCANh, which has 10% exact exchange at every range, with the rest of exchange and correlation from r²SCAN."], "values": {"band_gap_by_r²SCANh_in_eV": 2.33}, "structure": {"cell": {"a": 3.661, "c": 5.965}, "sites": [["Sn", "1a", 0, 0, 0], ["S", "2d", "1/3", "2/3", 0.2455]], "relaxed_in": "r²SCAN+rVV10", "starting_structure": "a measured one from the Crystallography Open Database"}, "notes_on_the_results": {"notes": ["Band gap (r²SCANh): 2.33 eV, indirect, from a point near k = (0.09, 0.09, 0) to a point near k = (0, 0.47, 0.31). The least direct gap is 2.78 eV, at a point near k = (0, 0.46, 0.24). r²SCAN+rVV10's own gap is 1.73 eV, and its least direct gap is 2.20 eV. Here k is in the reciprocal axes of the conventional cell."]}, "run_times": {"this_calculation": ["r²SCANh single point with band energies (3 atoms, 196 k-points, bands at 6 k-points): 13 s on 16 vCPUs (AMD EPYC)."]}}